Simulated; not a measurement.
{"formula": "Ba3Mn2TaO9", "space_group": "C2/m", "property": "band gap", "method": {"name": "HSE06, without phonons or spin–orbit coupling, but for the values that name the coupling", "program": "dft", "known_error": "In our tests on 44 magnetic insulators of 3d metals, HSE06 missed the measured gap, mostly an edge of absorption, by 0.7 eV on average, and was usually too wide."}, "notes": ["Whether the gap is direct is judged in the zone of the magnetic cell, which is twice as large as the crystal's primitive cell and folds its bands.", "That is with the moments along c, and is only an estimate, since a magnet's band edges may be other states in the two methods.", "The remaining notes are on the crystal's structure and ground state.", "r²SCAN+U can choose the wrong magnetic order, or give one to a crystal that really has none."], "caution": "The crystal's structure or ground state is in some doubt; see the notes after the results.", "structure": {"cell": {"a": 9.983, "b": 5.57, "c": 6.957, "beta": 92.72}, "sites": [["Ba", "2a", 0, 0, 0], ["Ba", "4i", 0.3324, 0, 0.674], ["Mn", "4i", 0.3347, 0, 0.1586], ["Ta", "2c", 0, 0, 0.5], ["O", "2b", 0, 0.5, 0], ["O", "4e", 0.25, 0.25, 0], ["O", "4i", 0.1589, 0, 0.3418], ["O", "8j", 0.0849, 0.2543, 0.6698]], "relaxed_in": "r²SCAN+U (U = 1.7 eV on Mn)", "starting_structure": "a calculated one from the Alexandria database"}, "values": {"band_gap_eV": 1.76, "gap_type": "indirect, but nearly direct", "least_direct_gap_eV": 1.78, "band_gap_with_spin_orbit_eV": 1.76, "sizes_of_the_largest_moments_within_atomic_spheres_μB": {"Mn": 3.11, "O": 0.18}}, "ground_state": {"method": "r²SCAN+U", "program": "dft", "energy_above_hull_meV_per_atom": 36, "band_gap_eV": 1.0, "band_gap_with_spin_orbit_eV": 1.0, "magnetic_order": "antiferromagnetic"}, "notes_on_the_results": {"notes": ["Spin–orbit coupling doesn't change the gap in r²SCAN+U on this structure, and so is taken not to change HSE06's.", "The remaining notes are on the crystal's structure and ground state.", "The crystal's relaxation began in space group P-3m1 with 15 atoms in the primitive cell, and didn't keep that symmetry.", "Against the structure on which the magnetic orders were first compared, the lowest one's relaxation strains the crystal by up to 3.4% and shifts atoms by up to 0.09 Å."]}, "run_times": {"this_property": ["HSE06 single point with band energies (30 atoms, 18 k-points, bands at 8 k-points, spin-polarised): 65 s on 16 vCPUs (AMD EPYC)."]}}